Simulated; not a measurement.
{"formula": "NaTbSe2", "space_group": "R-3m", "property": "orbital make-up of the electronic states", "method": {"name": "r²SCAN+rVV10, with Löwdin's projections of the states", "program": "our DFT code", "known_error": "In our tests on 61 crystals, our DFT code and VASP agreed within 0.05 eV on a centre and 1 point on a share nine times in ten, but another choice of orbitals often changes a share by 10 to 60% of itself, and typically moves a centre by 0.1 eV, or by 0.3 for an early metal's d and 0.7 for a metal's p."}, "notes": ["Our DFT code projects the states on free atoms' orbitals, made orthogonal by Löwdin's method, and our own script averages over energy, so counts and shares are approximate.", "A shell's centre is the mean energy of the middle 80% of its filled states, over all its element's atoms, and its marks are the means around their 10% and 90% points. Its count includes its share of the bonds, so a formally empty shell has one too.", "Energies are from the valence-band top, and states are counted down to −17 eV. A shell may have gaps between its marks, so its centre is a mean and needn't be a level. Weight in a distant band can pull a mark far out, and the centre too.", "The shares of the highest filled and the lowest empty state are means over any states that are degenerate with them. Those within 0.3 eV can differ, since a flatter band nearby can outweigh that state.", "The rest of the states lies in shells that aren't named, such as most elements' outer s, or in no orbital, as between the atoms. Most metals' empty p shells aren't projected on, so their neighbours' counts and shares take in part of that weight.", "The d shell of Tb is wide enough to take in part of the neighbours' states, so its weight in the filled states can be too high.", "These states are calculated without spin–orbit coupling, which would split Se 4p.", "The remaining notes are on the crystal's structure and ground state.", "Tb is calculated as trivalent, with its 4f electrons held in the core, so their moment and levels are left out. Its PAW file is pslibrary's, regenerated with an added f projector that was set by agreement with VASP.", "The gap in r²SCAN+rVV10 is usually too narrow, but the 4f levels that are left out, above all Pr's and Tb's, can really lie inside a wide gap, and make the real one narrower still."], "structure": {"cell": {"a": 4.122, "c": 20.594}, "sites": [["Na", "3a", 0, 0, 0], ["Tb", "3b", 0, 0, 0.5], ["Se", "6c", 0, 0, 0.2446]], "relaxed_in": "r²SCAN+rVV10", "starting_structure": "a calculated one from the Materials Project"}, "values": {"filled_shells": {"Tb 5d": {"electrons_per_atom": 1.8, "centre_eV": null, "lower_mark_eV": null, "upper_mark_eV": -1.2}, "Se 4p": {"electrons_per_atom": 4.9, "centre_eV": -1.68, "lower_mark_eV": -2.9, "upper_mark_eV": -0.6}}, "shares_within_0.3_eV_of_the_valence_band_top_percent": {"Se 4p": 96, "Tb 5d": 2, "the rest": 2}, "shares_within_0.3_eV_of_the_conduction_band_bottom_percent": {"Tb 5d": 81, "Se 4p": 9, "the rest": 10}, "shares_of_the_highest_filled_state_percent": {"Se 4p": 99, "the rest": 1}, "shares_of_the_lowest_empty_state_percent": {"Tb 5d": 82, "Se 4p": 8, "the rest": 10}}, "ground_state": {"method": "r²SCAN+rVV10", "program": "our DFT code", "energy_above_hull_meV_per_atom": 0, "magnetic_order_without_4f_moments": "none"}, "notes_on_the_results": {"notes": ["Part of Tb 5d lies far down, among the s bands, which pull its lower mark down to −10.6 eV, and can pull its centre too, which comes out at −2.78 eV, so neither is given as a value."]}, "run_times": {"this_property": ["Our DFT code, r²SCAN+rVV10 single point with density of states (4 atoms, 7×7×7 k-mesh, 16×16×16 k-mesh for the density of states): 10 s on 16 vCPUs (AMD EPYC)."]}}